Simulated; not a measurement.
{"material": "amorphous SiO₂/largely crystalline HfO₂ with an oxide layer of 50% P and 50% Y", "family": "dipole layers between amorphous silica and largely crystalline hafnia", "design": {"dopant": "P", "codopant": "Y", "share": 50}, "added_cations_1e14_per_cm2": {"P": 3.63, "Y": 3.63}, "method": "Learned potentials made this structure. NEP89 quenched the two films, and PET-MAD relaxed them, and then, with every mass set to 25 u, melted the middle of the stack at 5000 K, held it at 3200 K for 4.5 ps, cooled it to 1400 K in 9 ps and then to 100 K, and relaxed it. r²SCAN at 500 eV (PAW, Γ point, dipole correction) then relaxed it for up to 12 steps, towards 0.12 eV/Å. Atoms tagged 0 stayed where the potentials put them, and those tagged 2 moved as one body. A threshold shift is the vacuum step of a blank, which is the same stack with a layer of HfO₂, less this stack's. In trials with P alone, no chain of bonds joined the silica to the hafnia in 3 of 16 cells. The shift of such a cell is that of two separate faces with the oxide between them, and not of a bonded gate stack.", "check_against_measurements": "This method missed its check: for six elements, differences between mean shifts were 0.32 V off, where 0.25 was allowed and predicting no change gives 0.44. That supports a large change's direction, and not its size. The other quantities are unchecked. No measured shift was compared for P. Measured with Y alone, in other stacks: −0.14 V for 0.1 nm of its oxide, and −0.22 V for 0.7 nm (Zheng et al., IEEE Transactions on Electron Devices, 2022).", "limits": "There is no silicon channel, gate metal or fixed charge, and the layer was put at the interface by hand. The potentials have no explicit long-range electrostatics. PET-MAD's energies favour large dipoles more than r²SCAN's do, so it probably exaggerates differences between layers. The slab's free faces can set its gap.", "note": "This is one small glass. Its step scatters by about 0.8 V from glass to glass, so only the mean of many is a prediction. A state's shares are as the DFT code divides it among the atoms, and another division would give other shares.", "caution": "Some of these results are doubtful; see the notes after them.", "zero_of_the_shifts": "The blank only adds HfO₂ to HfO₂, which should shift nothing, yet its vacuum step lies 0.26 ± 0.05 V from that of the stack with no layer, for an unknown cause. So the zero of these shifts is unsure by about that much, and those from the blank were mostly more negative than the measured ones.", "threshold_shift_of_all_cells_V": {"mean": -0.352, "standard_error": 0.103, "cells": 126, "mean_from_the_stack_with_no_layer": -0.091}, "r2SCAN": {"vacuum_step_hafnia_less_silica_eV": -1.683, "slab_gap_eV": 3.859, "highest_filled_state_shares": {"O": 0.95, "Si": 0.03, "Hf": 0.0, "Y": 0.01, "P": 0.0}, "lowest_empty_state_shares": {"O": 0.51, "Si": 0.0, "Hf": 0.44, "Y": 0.03, "P": 0.01}, "threshold_shift_V": 0.718, "largest_force_left_eV_per_angstrom": 0.957, "dopants": {"P": {"effective_coordination_number": 3.95, "oxygen_bond_angstrom": 1.54, "share_of_its_oxygens_on_Si": 0.12, "share_of_its_oxygens_on_Hf": 0.69}, "Y": {"effective_coordination_number": 5.43, "oxygen_bond_angstrom": 2.289, "share_of_its_oxygens_on_Si": 0.21, "share_of_its_oxygens_on_Hf": 0.68}}, "Si_O_Si_bridges": 44, "oxygens_on_one_Si": 8, "O_O_bonds": 0}, "HSE06_on_that_structure": {"vacuum_step_hafnia_less_silica_eV": -1.825, "slab_gap_eV": 4.961}, "structure_from_the_learned_potentials": {"cell_angstrom": [10.5, 10.5, 30.0], "elements": "O Si Si Si O O O Si O O O O O O O Si O O Si Si O O Si O O Si O O Si O Si O Si O Si O O O Si O O O O O Si Si O O O Si O O O O Si O O Si O O O O O Si O Si O Si Si Si O O O O Hf O O O Hf Hf O Hf O Hf Hf O O Hf O O O O Hf O O O O Hf Hf O O O Hf O O Hf O O O O Hf O Hf Hf O O Hf Hf Hf O O O O O O O O O Hf O O Hf Hf Hf Hf O O O O Hf O O O O Y Y O O P O O Y O O P O P O Y O O P O O O O O O", "tags": "000101011001010100111011011100010111100000010000100101010111101011000101121212111112222212121112122222221121222112121211212212111121221211222111111111111111111111111111", "positions_angstrom": [[7.743, 0.365, 5.665], [9.655, 6.299, 8.284], [7.18, 1.645, 6.54], [6.323, 6.058, 10.901], [1.966, 5.513, 5.867], [2.246, 3.461, 9.69], [10.245, 7.582, 7.499], [1.836, 8.986, 10.368], [1.236, 2.61, 13.793], [6.762, 8.245, 5.471], [7.498, 1.3, 8.118], [0.701, 1.944, 11.314], [8.402, 5.485, 7.633], [5.681, 9.513, 12.216], [0.429, 5.288, 8.205], [0.093, 1.87, 12.849], [3.124, 0.401, 6.892], [3.268, 7.054, 7.629], [10.083, 9.487, 12.231], [2.565, 3.367, 14.251], [6.161, 3.7, 13.547], [9.973, 4.476, 5.914], [4.962, 4.688, 13.324], [2.308, 4.558, 15.381], [5.882, 6.712, 7.458], [0.806, 6.758, 12.071], [6.981, 7.53, 11.105], [7.2, 10.045, 10.185], [1.796, 0.036, 7.761], [5.55, 1.588, 6.341], [4.544, 6.226, 8.216], [0.017, 8.016, 12.758], [3.195, 3.532, 8.308], [9.337, 6.45, 9.817], [9.285, 4.994, 10.634], [0.073, 0.239, 13.139], [9.663, 5.622, 16.529], [1.057, 1.199, 8.656], [6.973, 10.341, 8.667], [4.412, 6.795, 5.331], [4.245, 4.676, 7.834], [9.366, 8.758, 5.479], [4.045, 2.17, 8.417], [3.538, 3.888, 13.068], [7.913, 9.271, 6.06], [8.308, 4.665, 6.236], [7.144, 5.593, 5.432], [2.264, 9.379, 8.807], [10.297, 5.473, 11.838], [2.872, 6.86, 6.052], [5.365, 10.351, 8.309], [5.151, 6.189, 9.733], [7.734, 9.245, 7.708], [3.098, 9.537, 11.281], [6.051, 6.814, 5.846], [9.963, 3.625, 9.935], [7.751, 3.126, 6.21], [7.069, 9.093, 11.482], [1.603, 7.388, 10.744], [3.723, 8.369, 13.583], [0.386, 9.642, 10.79], [1.903, 3.441, 7.296], [5.356, 5.712, 12.143], [0.908, 4.65, 6.773], [1.859, 6.28, 13.186], [4.093, 9.546, 12.562], [0.64, 10.018, 6.79], [0.274, 8.526, 6.299], [4.538, 0.976, 7.459], [0.854, 2.554, 9.822], [1.712, 7.989, 5.661], [9.172, 2.483, 13.248], [5.559, 5.99, 18.476], [2.226, 5.696, 22.848], [0.044, 9.012, 20.286], [10.199, 2.201, 22.641], [8.235, 4.898, 19.443], [2.226, 9.197, 22.85], [4.486, 2.418, 20.605], [7.912, 5.076, 17.454], [8.852, 10.444, 20.038], [0.486, 2.198, 20.558], [8.804, 3.14, 16.699], [3.692, 9.196, 24.248], [6.356, 0.453, 23.146], [7.472, 2.204, 22.848], [4.944, 5.702, 22.664], [6.356, 7.451, 23.146], [9.072, 7.704, 20.032], [4.987, 0.45, 24.62], [0.901, 0.314, 21.008], [7.802, 3.953, 24.665], [9.58, 5.889, 20.484], [3.638, 4.37, 20.538], [6.028, 3.809, 20.984], [7.469, 9.202, 22.851], [6.557, 9.377, 19.285], [3.692, 2.195, 24.248], [8.949, 2.201, 24.229], [10.241, 7.451, 24.595], [7.801, 0.454, 24.664], [10.197, 5.7, 22.641], [3.691, 5.696, 24.246], [4.944, 9.201, 22.665], [3.664, 7.1, 20.474], [4.721, 9.024, 20.534], [2.544, 7.445, 24.664], [6.573, 0.587, 21.018], [2.544, 3.946, 24.664], [4.987, 7.447, 24.621], [1.112, 0.446, 23.129], [4.235, 7.481, 16.441], [2.774, 9.042, 17.221], [1.112, 3.946, 23.126], [7.229, 1.265, 18.737], [2.544, 0.446, 24.669], [2.208, 5.744, 20.021], [8.949, 5.7, 24.228], [8.876, 1.454, 17.65], [0.848, 4.156, 21.002], [10.242, 3.948, 24.597], [0.973, 7.313, 21.01], [10.239, 0.451, 24.596], [4.987, 3.95, 24.622], [6.134, 7.46, 21.06], [4.945, 2.203, 22.665], [7.693, 7.086, 17.357], [5.707, 1.163, 14.993], [5.303, 5.695, 20.486], [0.344, 5.738, 18.982], [2.227, 2.195, 22.85], [2.981, 6.939, 14.641], [1.111, 7.447, 23.126], [8.948, 9.2, 24.228], [5.871, 7.925, 17.562], [7.471, 5.701, 22.849], [2.673, 5.365, 18.127], [1.644, 7.825, 15.995], [7.802, 7.45, 24.663], [6.356, 3.952, 23.147], [10.197, 9.201, 22.641], [2.377, 2.247, 19.796], [4.091, 0.401, 20.661], [8.946, 9.805, 17.437], [10.01, 7.706, 16.988], [0.854, 4.436, 17.151], [4.59, 5.622, 14.644], [4.338, 2.28, 18.454], [7.345, 0.114, 19.794], [6.444, 4.21, 16.464], [3.489, 2.249, 15.098], [7.511, 2.649, 14.694], [2.115, 2.673, 17.314], [3.854, 0.464, 13.395], [2.846, 1.846, 18.329], [6.684, 9.352, 16.31], [8.149, 9.713, 16.053], [10.242, 2.287, 18.801], [4.405, 4.807, 16.8], [2.532, 0.39, 18.123], [4.238, 8.806, 18.57], [4.246, 0.89, 14.858], [0.988, 8.76, 18.5], [8.93, 8.721, 15.243], [7.614, 4.986, 10.839], [8.447, 9.471, 12.239], [8.29, 0.718, 15.683], [3.665, 10.324, 15.814]]}, "structure_after_r2SCAN": {"cell_angstrom": [10.5, 10.5, 30.0], "elements": "O Si Si Si O O O Si O O O O O O O Si O O Si Si O O Si O O Si O O Si O Si O Si O Si O O O Si O O O O O Si Si O O O Si O O O O Si O O Si O O O O O Si O Si O Si Si Si O O O O Hf O O O Hf Hf O Hf O Hf Hf O O Hf O O O O Hf O O O O Hf Hf O O O Hf O O Hf O O O O Hf O Hf Hf O O Hf Hf Hf O O O O O O O O O Hf O O Hf Hf Hf Hf O O O O Hf O O O O Y Y O O P O O Y O O P O P O Y O O P O O O O O O", "tags": "000101011001010100111011011100010111100000010000100101010111101011000101121212111112222212121112122222221121222112121211212212111121221211222111111111111111111111111111", "positions_angstrom": [[7.743, 0.365, 5.665], [9.655, 6.299, 8.284], [7.18, 1.645, 6.54], [6.397, 5.896, 10.824], [1.966, 5.513, 5.867], [2.268, 3.445, 9.696], [10.245, 7.582, 7.499], [1.931, 8.806, 10.312], [1.512, 2.19, 13.802], [6.762, 8.245, 5.471], [7.498, 1.3, 8.118], [0.824, 1.824, 11.292], [8.402, 5.485, 7.633], [5.854, 9.347, 12.123], [0.429, 5.288, 8.205], [0.298, 1.631, 12.828], [3.124, 0.401, 6.892], [3.268, 7.054, 7.629], [10.235, 9.239, 12.21], [2.867, 2.941, 14.178], [6.42, 3.24, 13.274], [9.973, 4.476, 5.914], [5.222, 4.248, 13.175], [2.618, 4.08, 15.342], [5.882, 6.712, 7.458], [0.998, 6.534, 12.0], [7.058, 7.363, 11.014], [7.312, 9.967, 10.153], [1.796, 0.036, 7.761], [5.55, 1.588, 6.341], [4.544, 6.226, 8.216], [0.266, 7.798, 12.744], [3.195, 3.532, 8.308], [9.396, 6.395, 9.833], [9.368, 4.893, 10.581], [0.2, 0.007, 13.101], [10.232, 5.209, 16.675], [1.057, 1.199, 8.656], [6.973, 10.341, 8.667], [4.412, 6.795, 5.331], [4.245, 4.676, 7.834], [9.366, 8.758, 5.479], [4.045, 2.17, 8.417], [3.766, 3.49, 12.95], [7.913, 9.271, 6.06], [8.308, 4.665, 6.236], [7.144, 5.593, 5.432], [2.264, 9.379, 8.807], [10.405, 5.314, 11.781], [2.872, 6.86, 6.052], [5.365, 10.351, 8.309], [5.165, 6.129, 9.729], [7.734, 9.245, 7.708], [3.248, 9.259, 11.187], [6.051, 6.814, 5.846], [10.021, 3.516, 9.89], [7.751, 3.126, 6.21], [7.219, 8.921, 11.382], [1.721, 7.189, 10.641], [4.054, 7.942, 13.364], [0.5, 9.448, 10.77], [1.903, 3.441, 7.296], [5.506, 5.405, 12.081], [0.908, 4.65, 6.773], [2.08, 5.966, 13.056], [4.276, 9.22, 12.428], [0.64, 10.018, 6.79], [0.274, 8.526, 6.299], [4.538, 0.976, 7.459], [0.906, 2.493, 9.815], [1.712, 7.989, 5.661], [9.435, 2.317, 13.28], [6.17, 5.408, 18.159], [3.087, 4.821, 22.697], [0.806, 8.218, 20.154], [11.06, 1.326, 22.491], [8.38, 4.577, 19.434], [3.088, 8.322, 22.7], [5.345, 1.552, 20.457], [8.285, 4.651, 17.341], [9.623, 9.617, 19.794], [1.353, 1.351, 20.388], [9.366, 2.772, 16.912], [4.554, 8.32, 24.098], [7.218, -0.423, 22.996], [8.333, 1.328, 22.698], [5.806, 4.826, 22.514], [7.218, 6.575, 22.996], [9.765, 6.979, 20.083], [5.849, -0.426, 24.47], [1.714, -0.541, 20.855], [8.664, 3.077, 24.514], [10.012, 5.161, 20.502], [4.572, 3.615, 20.077], [6.865, 2.937, 20.871], [8.331, 8.327, 22.701], [7.278, 8.607, 19.041], [4.554, 1.32, 24.098], [9.81, 1.326, 24.078], [11.103, 6.576, 24.445], [8.662, -0.422, 24.513], [11.059, 4.825, 22.491], [4.552, 4.82, 24.096], [5.805, 8.326, 22.515], [4.504, 6.29, 20.342], [5.5, 8.167, 20.397], [3.406, 6.57, 24.514], [7.408, -0.395, 20.924], [3.406, 3.071, 24.514], [5.849, 6.572, 24.471], [1.974, -0.429, 22.979], [4.655, 7.093, 16.185], [3.277, 8.502, 17.095], [1.974, 3.07, 22.976], [7.926, 0.576, 18.763], [3.405, -0.43, 24.519], [2.967, 4.954, 19.949], [9.81, 4.824, 24.078], [9.465, 0.956, 17.58], [1.905, 3.17, 20.939], [11.104, 3.072, 24.447], [1.8, 6.542, 20.84], [11.101, -0.425, 24.446], [5.849, 3.074, 24.472], [6.973, 6.641, 20.914], [5.806, 1.327, 22.515], [8.142, 6.604, 16.896], [6.041, 0.721, 14.7], [6.261, 4.872, 20.208], [0.813, 4.612, 19.21], [3.088, 1.319, 22.7], [3.37, 6.503, 14.444], [1.973, 6.572, 22.976], [9.809, 8.325, 24.078], [6.328, 7.402, 17.253], [8.332, 4.826, 22.699], [3.076, 5.03, 18.0], [2.103, 7.472, 15.726], [8.664, 6.575, 24.513], [7.218, 3.076, 22.997], [11.059, 8.325, 22.491], [3.273, 1.415, 19.732], [4.905, -0.443, 20.6], [9.472, 9.338, 17.17], [10.494, 7.309, 16.503], [1.228, 3.784, 17.211], [4.916, 5.08, 14.579], [5.218, 1.282, 18.336], [8.108, -0.722, 19.628], [6.915, 3.682, 16.245], [3.853, 1.84, 14.988], [7.702, 2.278, 14.59], [3.213, 2.451, 17.425], [3.972, 0.095, 13.291], [3.678, 1.224, 18.218], [7.103, 9.005, 16.199], [8.546, 9.378, 15.87], [11.076, 1.509, 18.607], [4.719, 4.133, 16.687], [2.979, -0.073, 17.832], [4.79, 8.212, 18.442], [4.568, 0.457, 14.694], [1.521, 8.105, 18.272], [9.247, 8.456, 14.922], [7.699, 4.838, 10.731], [8.609, 9.188, 12.153], [8.657, 0.417, 15.637], [4.116, 9.87, 15.665]]}, "notes_on_the_results": {"known_limit": "The melt's height was fixed by an assumed volume for each oxide, mostly near its crystal's, so the added thickness largely repeats that input, and says little about which volumes suit a glass. Also, the blank's own HfO₂ opens about two Si–O–Si bridges a cell, and leaves about four more oxygens on one Si, so a gain in bridges against the blank needn't mean that a layer makes any. "}, "run_times": ["melt and quench of 2 cells with the learned potential PET-MAD, 64 runs (168 atoms): 2,067 to 4,628 s each on 4 vCPUs (AMD EPYC, Intel Xeon).", "r²SCAN relaxation, 128 runs (168 atoms): 126 to 1,154 s each on 16 vCPUs (AMD EPYC, Intel Xeon).", "HSE06 single point, 4 runs (168 atoms): 426 to 1,003 s each on 16 vCPUs (AMD EPYC, Intel Xeon)."]}